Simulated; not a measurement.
{"formula": "CsAgTcF6", "space_group": "P-31c", "property": "magnetic ground state among collinear orders", "method": {"name": "r²SCAN", "program": "dft", "known_error": "On insulators without a U in our tests, it told rightly whether a magnet has a net moment or is an antiferromagnet in 124 of 135, missed measured ordered moments by 0.4 μB on average, and gave an order to 9 of 22 that really have none. Its competing phases and elements may have used any of our builds. Put on one zero, their energies agreed within 0.13 meV per atom in nine of ten, but about one magnetic run in fifty ended in another state."}, "notes": ["The moments are spins alone, and a site's is that within a sphere whose radius is about 0.4 of its atom's shortest bond. That holds only a third to three quarters of a 4d or 5d ion's spin.", "The nearest spins form triangles, whose three spins can't all be opposed. So a non-collinear order, which this search leaves out, may be lower."], "caution": "Some of these results are doubtful; see the notes after them.", "values": {"magnetic_order": "antiferromagnetic", "kind_of_order_is_decided_in_this_method": true, "net_moment_μB_per_formula_unit": 0.0, "site_moments_μB": {"Tc": [1.74, -1.74], "F": [0.06, -0.06]}, "list_of_orders": [{"order": "the ground state's order (spins opposed in 2/3 of the Tc–Tc pairs at 6.05 Å and 1/3 at 7.00 Å)", "energy_meV_per_magnetic_atom": -0.5}, {"order": "spins opposed in 2/3 of the Tc–Tc pairs at 6.05 Å and half at 7.00 Å", "energy_meV_per_magnetic_atom": -0.5}, {"order": "spins opposed in 2/3 of the Tc–Tc pairs at 6.05 Å and 2/3 at 7.00 Å", "energy_meV_per_magnetic_atom": -0.5}, {"order": "spins opposed in none of the Tc–Tc pairs at 6.05 Å and all at 7.00 Å", "energy_meV_per_magnetic_atom": 0.0}, {"order": "parallel spins", "energy_meV_per_magnetic_atom": 0}]}, "structure": {"cell": {"a": 6.049, "c": 12.129}, "sites": [["Cs", "2b", 0, 0, 0], ["Ag", "2c", "1/3", "2/3", 0.25], ["Tc", "2d", "2/3", "1/3", 0.25], ["F", "12i", 0.063, 0.4072, 0.6592]], "relaxed_in": "r²SCAN", "starting_structure": "a calculated one from the Alexandria database"}, "ground_state": {"method": "r²SCAN", "program": "dft", "energy_above_hull_meV_per_atom": 24}, "notes_on_the_results": {"notes": ["By their coarse meshes of k-points, the list's energies can be several meV off.", "The lowest orders that were compared lie within 1 meV per magnetic atom of each other, so in this method the crystal would order only below about 10 K, if at all, unless other pairs of spins couple more strongly.", "Spins are opposed in 2/3 of the Tc–Tc pairs at 6.05 Å and in 1/3 at 7.00 Å. The spins form (100) layers 1.8 to 3.5 Å apart, two up and two down. With its spins parallel, the net moment is 3.00 μB per formula unit, which counts the spin outside the spheres too.", "This is the lowest state found from seven collinear starts. The list's distances and energies, per Tc, are from rougher runs with fewer k-points, on the structure relaxed from parallel spins. With the full k-points, and relaxed only where that promised a gain, this state lies 0.5 meV per Tc below parallel spins. Relaxing this order promised next to no gain, so its structure is the one to which the parallel start relaxed. The list leaves out further states, from 0.0 up.", "Without a U, the gap in r²SCAN of a compound with moments on an open d shell can be several times too narrow."]}}